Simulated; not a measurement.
{"material": "amorphous Si₂₈Ge₈Te₆₄", "family": "selector and phase-change alloys", "design": {"base": "Te", "second": "Si", "second_percent": 28, "third": "Ge", "third_percent": 8, "fourth": null, "fourth_percent": 0}, "nominal_atomic_percent": {"Ge": 8.0, "Si": 28.0, "Te": 64.0}, "method": "One cell of this glass, which learned potentials quenched from the melt and DFT then relaxed. One cell's values scatter about the glass's. The melts were cooled under a load, which was chosen to bring six trial glasses near their measured densities. So fast a quench leaves more disorder than a real glass has, and the composition may really crystallise or unmix. VASP then calculated the cells in r²SCAN+rVV10 at one k-point, without spin. A cell counts as relaxed if no force is over 0.15 eV/Å. A learned potential proposes how the ions follow a strain or a field, and directions in which it slides are pinned. That can leave one cell's modulus a fifth too high. The moduli are Voigt's averages, an upper bound. Neighbours are counted within 0.4 Å of the sum of their covalent radii but not across four-membered rings, and their means are over the atoms. The mean bond length averages each kind of bond's median. The formation energy is from the elements' crystals and molecules, whose runs had their own cutoff and k-meshes, with no correction. The electrons' responses are plain r²SCAN's. The spectrum is of independent electrons on a finer mesh, with the empty bands raised by HSE06's shift. Tauc's line is fitted where α is 100,000 to 400,000 per cm. The index is at 1550 nm, from that spectrum alone. The index leaves out the defects' absorption, below the Tauc gap or under 0.25 eV in r²SCAN. A nearly gapless cell's index can be a fifth from the others'.", "check_against_measurements": {"summary": "Against measurements on chalcogenide films and glasses, this method's mean error, and its root-mean-square error in a change, were: density 3% low and 4% (32 cases, and 1 with no value); Young's modulus 14% low and 20% (32 cases); index 7% high and 11% (18 cases); dielectric constant κ 4% high and 24% (8 cases, and 2 with no value); Tauc gap 22% low and 29% (27 cases). Over amorphous materials of all sorts, they were 1% high and 2% for 50 bond lengths, and 1% high and 13% for 53 coordination numbers. Between like materials the Tauc gap did no better than predicting no change. There were too few cases to judge dielectric constant κ. No formation energy or thermal conductivity was compared.", "properties": {"density": {"bar": "met", "least_change_taken_as_resolved": "10%"}, "Young's modulus": {"bar": "missed, with an error in a change of 20%, against a bar of 13% and 44% for predicting no change", "least_change_taken_as_resolved": "22%"}, "refractive index": {"bar": "missed, with an error in a change of 11%, against a bar of 3.5% and 22% for predicting no change", "least_change_taken_as_resolved": "13%"}, "mean bond length": {"bar": "missed, with an error in a change of 2.7% among films, against a bar of 2% and 22% for predicting no change", "least_change_taken_as_resolved": "4%"}, "mean coordination number": {"bar": "missed, with an error in a change of 13% (15% among films), against a bar of 10% and 69% for predicting no change", "least_change_taken_as_resolved": "17%"}}, "failed": {"Tauc gap, between like materials": "an error in a change of 29%, against a bar of 9% and 24% for predicting no change"}}, "atoms_in_the_cell": {"Ge": 8, "Si": 28, "Te": 64}, "density_g_per_cm3": 4.533, "youngs_modulus_gpa": 19.645, "mean_coordination": 2.76, "mean_bond_length_angstrom": 2.561, "formation_energy_ev_per_atom": 0.036, "refractive_index": 3.233, "tauc_gap_ev": 0.934, "bulk_modulus_gpa": 15.663, "shear_modulus_gpa": 7.609, "hse06_gap_between_levels_at_gamma_ev": 1.058, "failures": ["It gave no response to a field. Its ε∞ was very uneven or far too large, as a level in the gap can make it, and is left out."], "structure_from_the_learned_potential": {"cubic_cell_side_angstrom": 15.278, "positions_angstrom": {"Ge": [[0.416, 12.599, 5.743], [10.726, 0.413, 1.694], [0.415, 14.866, 9.071], [13.173, 8.639, 10.324], [4.136, 6.307, 0.267], [1.636, 8.132, 5.283], [3.732, 8.677, 14.878], [10.086, 9.31, 5.397]], "Si": [[14.178, 0.616, 5.728], [10.338, 11.753, 8.326], [2.064, 5.261, 0.945], [4.573, 4.107, 9.404], [2.304, 14.077, 5.439], [9.632, 6.965, 5.96], [14.931, 14.301, 14.627], [11.683, 7.316, 11.755], [2.761, 11.848, 8.648], [2.028, 13.174, 1.772], [7.235, 3.689, 8.275], [12.804, 2.221, 4.63], [12.035, 4.998, 11.527], [0.625, 12.241, 14.079], [3.138, 9.582, 8.005], [6.346, 3.846, 2.4], [7.322, 1.73, 0.209], [3.633, 3.444, 13.051], [8.37, 10.998, 5.028], [15.087, 5.089, 3.846], [0.199, 11.66, 11.772], [8.998, 9.628, 1.658], [9.76, 8.487, 14.107], [12.273, 4.185, 5.837], [1.2, 10.991, 2.141], [3.932, 9.861, 11.721], [6.268, 4.74, 6.4], [11.171, 4.156, 7.91]], "Te": [[2.295, 4.836, 3.437], [11.131, 9.467, 3.012], [3.224, 9.461, 2.074], [9.215, 8.01, 11.694], [3.963, 9.446, 5.653], [9.788, 13.992, 7.272], [5.489, 6.249, 2.508], [7.15, 1.511, 12.93], [13.398, 0.54, 8.091], [0.895, 8.493, 7.896], [1.94, 8.856, 12.966], [13.534, 13.62, 4.854], [14.721, 10.615, 0.408], [2.519, 4.121, 10.855], [14.339, 4.921, 12.636], [15.095, 6.821, 10.681], [15.198, 6.483, 0.346], [4.719, 8.57, 9.688], [6.735, 5.207, 10.224], [6.324, 2.86, 4.727], [5.03, 2.038, 1.226], [3.833, 13.607, 3.484], [1.793, 3.192, 14.791], [0.098, 10.345, 4.406], [10.524, 1.277, 4.143], [9.647, 10.901, 14.838], [7.005, 10.392, 3.009], [11.932, 10.311, 6.967], [0.394, 0.632, 12.846], [8.522, 3.755, 1.121], [11.209, 12.443, 10.612], [8.309, 10.324, 8.91], [3.909, 5.265, 7.237], [9.348, 2.402, 7.928], [0.189, 12.156, 8.372], [12.441, 13.763, 14.25], [9.945, 3.919, 12.41], [7.112, 7.043, 5.791], [3.031, 12.699, 14.782], [9.614, 13.09, 4.534], [10.752, 5.457, 4.266], [9.735, 14.757, 10.239], [11.877, 13.344, 1.627], [3.821, 13.815, 7.448], [12.944, 3.66, 9.591], [5.442, 5.1, 13.672], [0.375, 15.083, 1.63], [10.454, 6.529, 8.321], [14.588, 5.147, 6.307], [13.918, 3.212, 2.593], [8.367, 14.871, 1.045], [5.559, 1.854, 8.751], [10.968, 1.367, 12.937], [14.394, 7.301, 2.842], [14.252, 14.063, 11.278], [11.99, 7.341, 14.29], [1.367, 1.155, 5.36], [4.457, 1.046, 12.85], [8.238, 7.476, 0.564], [3.614, 12.316, 10.977], [6.729, 11.339, 6.915], [11.846, 2.218, 0.186], [13.382, 10.346, 12.389], [5.733, 9.695, 13.502]]}}, "structure_relaxed_by_dft": {"cubic_cell_side_angstrom": 15.172, "positions_angstrom": {"Ge": [[0.361, 12.451, 5.883], [10.561, 0.393, 1.71], [0.169, 14.812, 8.83], [13.208, 8.777, 9.966], [4.162, 6.279, 0.333], [1.911, 8.262, 4.628], [3.751, 8.614, 14.767], [9.967, 9.274, 5.454]], "Si": [[13.923, 0.475, 5.575], [9.847, 11.381, 8.648], [2.096, 5.205, 1.004], [4.607, 3.942, 9.31], [2.2, 13.94, 5.382], [9.752, 6.88, 5.981], [14.754, 14.476, 14.446], [11.784, 7.433, 11.448], [2.739, 11.656, 8.589], [2.082, 13.342, 1.651], [7.345, 3.476, 8.309], [12.624, 2.133, 4.555], [12.201, 5.116, 11.475], [0.682, 12.513, 13.815], [3.114, 9.417, 7.814], [6.374, 3.867, 2.404], [7.304, 1.771, 0.166], [3.592, 3.469, 12.902], [8.269, 10.943, 4.974], [0.045, 4.707, 4.017], [0.024, 12.092, 11.533], [8.983, 9.614, 1.615], [9.756, 8.571, 13.902], [12.333, 4.032, 5.901], [1.305, 11.163, 1.902], [3.883, 9.547, 11.584], [6.446, 4.481, 6.371], [11.258, 3.999, 7.989]], "Te": [[2.475, 4.491, 3.429], [11.068, 9.424, 3.053], [3.352, 9.675, 1.956], [9.213, 7.928, 11.504], [4.506, 9.43, 5.714], [8.694, 13.5, 7.709], [5.557, 6.286, 2.57], [7.159, 1.571, 12.793], [12.919, 0.214, 7.853], [0.973, 8.251, 7.222], [1.908, 8.636, 12.931], [13.484, 13.39, 4.601], [14.717, 10.773, 0.161], [2.502, 4.089, 10.671], [14.508, 5.307, 12.634], [15.151, 7.004, 10.445], [15.135, 6.565, 0.698], [4.396, 8.109, 9.582], [6.728, 5.05, 10.202], [6.414, 2.675, 4.629], [5.001, 2.162, 1.138], [3.827, 13.711, 3.438], [1.754, 3.213, 14.652], [0.265, 10.424, 4.134], [10.287, 1.385, 4.109], [9.59, 10.958, 14.696], [6.94, 10.283, 2.941], [11.638, 10.463, 7.113], [0.032, 1.091, 12.703], [8.539, 3.774, 1.114], [10.59, 12.249, 10.916], [7.94, 9.676, 8.931], [4.052, 5.062, 7.095], [9.491, 2.19, 8.165], [0.167, 11.962, 8.732], [12.311, 13.742, 14.112], [10.011, 4.211, 12.355], [7.253, 6.791, 5.73], [3.083, 12.892, 14.524], [9.396, 13.1, 4.755], [11.143, 5.594, 4.31], [8.137, 13.629, 10.587], [11.834, 13.294, 1.611], [3.704, 13.709, 7.428], [13.059, 3.541, 9.683], [5.37, 5.16, 13.509], [0.335, 0.004, 1.578], [10.458, 6.361, 8.36], [14.758, 4.585, 6.486], [13.769, 3.221, 2.572], [8.222, 14.743, 1.001], [5.629, 1.666, 8.752], [10.703, 1.559, 12.823], [14.678, 7.119, 3.43], [13.859, 14.358, 11.134], [12.054, 7.578, 14.013], [1.214, 1.113, 5.573], [4.448, 1.086, 12.772], [8.246, 7.486, 0.441], [3.793, 11.984, 10.84], [6.552, 11.239, 6.939], [11.688, 2.199, 0.147], [13.278, 10.541, 12.054], [5.738, 9.52, 13.299]]}}, "run_times": ["melt and quench on a learned NEP in LAMMPS, and an anneal on PET-MAD-S 1.6, 6 runs (100 atoms): 1,116 to 1,508 s each on 4 vCPUs (AMD EPYC).", "r²SCAN+rVV10 relaxation in VASP, 6 runs (100 atoms): 531 to 3,030 s each on 16 vCPUs (AMD EPYC).", "r²SCAN response to a field in VASP, 3 runs (100 atoms): 2,436 to 4,032 s each on 16 vCPUs (AMD EPYC).", "r²SCAN+rVV10 force constants in VASP, 3 runs (100 atoms): 727 to 1,371 s each on 16 vCPUs (AMD EPYC).", "r²SCAN+rVV10 elastic constants in VASP, 6 runs (100 atoms): 786 to 2,058 s each on 16 vCPUs (AMD EPYC, Intel Xeon).", "HSE06 levels in VASP, 4 runs (100 atoms): 161 to 277 s each on 16 vCPUs (AMD EPYC, Intel Xeon).", "r²SCAN optical spectrum in VASP, 4 runs (100 atoms): 518 to 1,122 s each on 16 vCPUs (AMD EPYC, Intel Xeon).", "r²SCAN response to a field in VASP, with no result: 148 s on 16 vCPUs (AMD EPYC)."]}